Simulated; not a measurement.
{"material": "PdTe₂ on Ga₂AsP(001)", "family": "metallic compounds on III–V and II–VI semiconductors", "design": {"semiconductor": "Ga2AsP", "face": "(001)", "contact": "PdTe2"}, "name": "PdTe₂ on Ga₂AsP(001)", "semiconductor": "Ga2AsP", "semiconductor_face": "(001)", "contact": "PdTe2", "contact_structure": "relaxed from COD 2004955", "contact_space_group": "P-3m1", "spin": "none, so any magnetic order is left out", "terminating_element": null, "segregated_element": null, "method": "Periodic cells of alternating semiconductor and contact, each with two interfaces and its own orientation of the contact, which takes the strain. The learned potential PET-MAD chose each cell's endings and arrangement. Our DFT code then relaxed all but the semiconductor's middle in r²SCAN (PAW, 480 eV). A barrier joins r²SCAN's Fermi level to the bulk's HSE06 band edges through the electrostatic potential in that middle, with spin–orbit coupling in the valence edge. It and the interface energy are means of the cell's two interfaces. The interface energy is against the bulk semiconductor and the strained contact, whose strain energy is the learned potential's, at the chemical potentials given, which are in the middle of any range that is left free, and against the pure element for any added atoms. That with no reservoir has each cell at the potentials that favour it least, of those that the two crystals allow with the difference between the two mixed elements held as given. A relaxation has settled once its forces are under 0.12 eV/Å and the next step promises under 0.03 eV, or once they are under 0.35 eV/Å and two steps have gained under 0.03 eV.", "check_against_measurements": {"summary": "This method failed its comparison with measurements on such contacts. Against 47 published barriers of cleanly laid contacts on III–V crystals, nearly all pure metals and two on an antimony-covered face, it was 0.30 eV off (root mean square), and 0.19 eV too low on average. The difference between two contacts on one crystal was 0.22 eV off, which is worse than the 0.17 eV of predicting none, though the difference between two semiconductors under one metal did beat that. These compounds, the ordered alloys and interface energies are unchecked. So these values are this method's, and aren't known to be a real contact's.", "properties": {}}, "notes": ["arsenic's chemical potential is against its layers as r²SCAN relaxed them, which lie much further apart than in grey arsenic", "every interface is clean and at 0 K; the search lets the outer 3 to 4 Å of each crystal mix, which for a reactive metal can take up most or all of the contact, as that may be only 11 Å thick", "the search is short and can miss the lowest arrangement, and the barriers have no image lowering or band bending", "the k-mesh is shifted to leave out the zone's centre, so states at a band's very edge aren't sampled; a negative barrier means that the Fermi level lies in the band, and its size is rough", "VASP supplied the band edges' small steps from the k-mesh to the true extrema, and the spin–orbit shift", "the two mixed elements' chemical potentials differ as the energies of formation of GaAs and GaP do, or as nearly as the contact allows", "Ga₂AsP is an ordered crystal, which stands for the alloy with equal parts"], "caution": "Some of these results are doubtful; see the notes after them.", "electron_barrier_eV": 1.1, "hole_barrier_eV": 0.71, "hse06_band_gap_eV": 1.81, "interface_energy_J_per_m2": 0.45, "interface_energy_with_no_reservoir_J_per_m2": 0.77, "values_are": "means over the cells", "cells_without_a_result": 0, "barrier_standard_error_eV": 0.1, "barrier_standard_error_is": "from the difference between a cell's two interfaces", "chemical_potentials_against_the_elements_eV": {"Ga": -0.44, "As": -0.44, "P": -0.59, "Pd": -0.51, "Te": -0.25}, "cells": [{"contact_face": "(10-11)", "contact_strains_percent": [1.8, -1.5], "area_angstrom2": 77.2, "formula": "As20Ga45P20Pd12Te28", "electron_barrier_eV": 0.95, "hole_barrier_eV": 0.85, "interface_energy_J_per_m2": 0.33, "k_mesh": [4, 4, 1], "largest_force_eV_per_angstrom": 0.066, "relaxation_settled": true, "thickest_mixed_layer_angstrom": 0.0, "contact_atoms": 40, "contact_atoms_over_3.6_angstrom_from_the_semiconductors": 30, "structure_from_the_learned_potential": {"lattice_angstrom": [[-7.861, 3.931, 0.0], [-3.93, -7.861, 0.0], [-4.522, -1.117, 38.007]], "species": ["Te", "Te", "Te", "Pd", "Pd", "Pd", "Te", "Te", "Te", "Te", "Te", "Ga", "Ga", "Ga", "Ga", "Ga", "As", "As", "As", "As", "As", "Ga", "Ga", "Ga", "Ga", "Ga", "P", "P", "P", "P", "P", "Ga", "Ga", "Ga", "Ga", "Ga", "As", "As", "As", "As", "As", "Ga", "Ga", "Ga", "Ga", "Ga", "P", "P", "P", "P", "P", "Ga", "Ga", "Ga", "Ga", "Ga", "As", "As", "As", "As", "As", "Ga", "Ga", "Ga", "Ga", "Ga", "P", "P", "P", "P", "P", "Ga", "Ga", "Ga", "Ga", "Ga", "As", "As", "As", "As", "As", "Ga", "Ga", "Ga", "Ga", "Ga", "P", "P", "P", "P", "P", "Ga", "Ga", "Ga", "Ga", "Ga", "Te", "Te", "Te", "Te", "Te", "Pd", "Pd", "Pd", "Te", "Te", "Te", "Te", "Te", "Te", "Pd", "Pd", "Pd", "Te", "Te", "Te", "Te", "Te", "Te", "Pd", "Pd", "Pd", "Te", "Te", "Te"], "cartesian_positions_angstrom": [[-8.099, 1.62, -15.929], [-4.224, -3.674, -16.0], [-8.301, -4.583, -15.928], [-9.226, -2.4, -14.635], [-5.322, -1.748, -14.558], [-2.524, -2.012, -14.488], [-9.798, -0.236, -12.987], [-5.928, -3.906, -12.942], [-1.964, 0.167, -12.927], [-5.856, 0.246, -12.884], [-9.865, -4.167, -12.762], [-3.955, -3.976, -11.244], [-7.834, -0.025, -11.214], [-3.889, 0.016, -11.187], [-7.849, -3.91, -11.142], [-0.088, -0.001, -11.129], [-3.909, -1.988, -9.806], [-7.884, 1.934, -9.752], [-3.95, -5.886, -9.732], [-7.858, -1.95, -9.736], [-7.834, -5.894, -9.725], [-5.868, -1.965, -8.323], [-5.895, 1.962, -8.314], [-1.98, -1.98, -8.305], [-9.832, -1.961, -8.297], [-5.897, -5.89, -8.266], [-9.83, -3.934, -6.964], [-1.97, -3.934, -6.952], [-5.893, -3.917, -6.954], [-5.89, -0.003, -6.968], [-1.966, -0.014, -6.958], [-7.861, -3.931, -5.61], [-7.861, 0.0, -5.61], [-3.93, -3.931, -5.61], [-3.93, 0.0, -5.61], [0.0, 0.0, -5.61], [-7.861, -1.965, -4.171], [-7.861, 1.965, -4.171], [-3.93, -1.965, -4.171], [-3.93, 1.965, -4.171], [-3.93, -5.896, -4.171], [-9.826, -1.965, -2.731], [-1.965, -1.965, -2.731], [-5.896, -1.965, -2.731], [-5.896, 1.965, -2.731], [-5.896, -5.896, -2.731], [-9.826, -3.931, -1.39], [-1.965, -3.931, -1.39], [-5.896, -3.931, -1.39], [-5.896, 0.0, -1.39], [-1.965, 0.0, -1.39], [-7.861, -3.931, -0.048], [-7.861, 0.0, -0.048], [-3.93, -3.931, -0.048], [-3.93, 0.0, -0.048], [0.0, 0.0, -0.048], [-7.861, -1.965, 1.39], [-7.861, 1.965, 1.39], [-3.93, -1.965, 1.39], [-3.93, 1.965, 1.39], [-3.93, -5.896, 1.39], [-9.826, -1.965, 2.83], [-1.965, -1.965, 2.83], [-5.896, -1.965, 2.83], [-5.896, 1.965, 2.83], [-5.896, -5.896, 2.83], [-9.826, -3.931, 4.172], [-1.965, -3.931, 4.172], [-5.896, -3.931, 4.172], [-5.896, 0.0, 4.172], [-1.965, 0.0, 4.172], [-7.861, -3.931, 5.513], [-7.861, 0.0, 5.513], [-3.93, -3.931, 5.513], [-3.93, 0.0, 5.513], [0.0, 0.0, 5.513], [-7.872, -1.967, 6.952], [-7.857, 1.967, 6.962], [-3.934, -1.967, 6.954], [-3.932, 1.967, 6.945], [-3.921, -5.9, 6.952], [-5.893, -5.904, 8.365], [-5.908, -1.959, 8.375], [-1.97, -1.964, 8.387], [-5.882, 1.979, 8.39], [-9.826, -1.975, 8.4], [-5.907, 0.001, 9.716], [-1.962, 0.015, 9.724], [-1.995, -3.94, 9.747], [-5.898, -3.94, 9.727], [-9.769, -3.929, 9.781], [-7.872, 0.083, 11.043], [-7.84, 3.881, 11.045], [-3.94, -0.004, 11.04], [-3.976, -3.886, 11.085], [-7.783, -3.991, 11.147], [-7.741, -1.884, 12.806], [-8.024, 1.985, 12.75], [-3.938, -5.937, 12.792], [-3.825, -1.922, 12.811], [-4.083, 1.878, 12.833], [-5.774, -1.087, 14.516], [-9.77, -1.978, 14.549], [-5.905, -6.81, 14.432], [-6.472, 1.376, 15.792], [-2.594, -3.561, 15.878], [-6.606, -4.698, 15.976], [-3.79, -7.07, 16.137], [-7.737, -1.869, 16.305], [-3.639, -0.399, 16.028], [-8.329, 0.495, 17.546], [-4.42, 1.801, 17.514], [-4.422, -4.705, 17.514], [-9.132, -3.704, 18.711], [-5.21, -2.327, 18.73], [-1.229, -1.024, 18.646], [-2.298, -4.509, 19.209], [-6.158, 0.659, 19.25], [-6.199, -5.861, 19.21], [-7.04, 3.102, 20.387], [-7.0, -3.508, 20.415], [-3.067, -2.137, 20.36], [-8.193, -1.429, 21.824], [-4.089, 0.025, 21.614], [-4.129, -6.357, 21.755]]}, "structure_relaxed_in_r2scan": {"lattice_angstrom": [[-7.861, 3.931, 0.0], [-3.93, -7.861, 0.0], [-4.584, -1.103, 38.033]], "species": ["Te", "Te", "Te", "Pd", "Pd", "Pd", "Te", "Te", "Te", "Te", "Te", "Ga", "Ga", "Ga", "Ga", "Ga", "As", "As", "As", "As", "As", "Ga", "Ga", "Ga", "Ga", "Ga", "P", "P", "P", "P", "P", "Ga", "Ga", "Ga", "Ga", "Ga", "As", "As", "As", "As", "As", "Ga", "Ga", "Ga", "Ga", "Ga", "P", "P", "P", "P", "P", "Ga", "Ga", "Ga", "Ga", "Ga", "As", "As", "As", "As", "As", "Ga", "Ga", "Ga", "Ga", "Ga", "P", "P", "P", "P", "P", "Ga", "Ga", "Ga", "Ga", "Ga", "As", "As", "As", "As", "As", "Ga", "Ga", "Ga", "Ga", "Ga", "P", "P", "P", "P", "P", "Ga", "Ga", "Ga", "Ga", "Ga", "Te", "Te", "Te", "Te", "Te", "Pd", "Pd", "Pd", "Te", "Te", "Te", "Te", "Te", "Te", "Pd", "Pd", "Pd", "Te", "Te", "Te", "Te", "Te", "Te", "Pd", "Pd", "Pd", "Te", "Te", "Te"], "cartesian_positions_angstrom": [[-8.094, 1.608, -15.897], [-4.2, -3.648, -16.011], [-8.252, -4.58, -15.921], [-9.192, -2.375, -14.623], [-5.312, -1.716, -14.556], [-2.508, -2.018, -14.437], [-9.811, -0.24, -12.949], [-5.932, -3.87, -12.935], [-1.97, 0.142, -12.879], [-5.856, 0.248, -12.849], [-9.873, -4.132, -12.769], [-3.967, -3.976, -11.232], [-7.839, -0.028, -11.205], [-3.899, 0.015, -11.156], [-7.854, -3.897, -11.154], [-0.076, 0.006, -11.118], [-3.912, -1.994, -9.782], [-7.877, 1.937, -9.746], [-3.956, -5.884, -9.713], [-7.865, -1.952, -9.72], [-7.839, -5.879, -9.721], [-5.874, -1.97, -8.312], [-5.896, 1.963, -8.309], [-1.974, -1.978, -8.299], [-9.836, -1.958, -8.289], [-5.903, -5.889, -8.261], [-9.831, -3.933, -6.958], [-1.968, -3.931, -6.944], [-5.895, -3.919, -6.943], [-5.889, -0.003, -6.961], [-1.966, -0.01, -6.951], [-7.861, -3.931, -5.61], [-7.861, 0.0, -5.61], [-3.93, -3.931, -5.61], [-3.93, 0.0, -5.61], [0.0, 0.0, -5.61], [-7.861, -1.965, -4.171], [-7.861, 1.965, -4.171], [-3.93, -1.965, -4.171], [-3.93, 1.965, -4.171], [-3.93, -5.896, -4.171], [-9.826, -1.965, -2.731], [-1.965, -1.965, -2.731], [-5.896, -1.965, -2.731], [-5.896, 1.965, -2.731], [-5.896, -5.896, -2.731], [-9.826, -3.931, -1.39], [-1.965, -3.931, -1.39], [-5.896, -3.931, -1.39], [-5.896, 0.0, -1.39], [-1.965, 0.0, -1.39], [-7.861, -3.931, -0.048], [-7.861, 0.0, -0.048], [-3.93, -3.931, -0.048], [-3.93, 0.0, -0.048], [0.0, 0.0, -0.048], [-7.861, -1.965, 1.39], [-7.861, 1.965, 1.39], [-3.93, -1.965, 1.39], [-3.93, 1.965, 1.39], [-3.93, -5.896, 1.39], [-9.826, -1.965, 2.83], [-1.965, -1.965, 2.83], [-5.896, -1.965, 2.83], [-5.896, 1.965, 2.83], [-5.896, -5.896, 2.83], [-9.826, -3.931, 4.172], [-1.965, -3.931, 4.172], [-5.896, -3.931, 4.172], [-5.896, 0.0, 4.172], [-1.965, 0.0, 4.172], [-7.861, -3.931, 5.513], [-7.861, 0.0, 5.513], [-3.93, -3.931, 5.513], [-3.93, 0.0, 5.513], [0.0, 0.0, 5.513], [-7.861, -1.968, 6.945], [-7.855, 1.966, 6.959], [-3.922, -1.971, 6.952], [-3.925, 1.966, 6.943], [-3.911, -5.9, 6.948], [-5.882, -5.907, 8.362], [-5.898, -1.979, 8.371], [-1.96, -1.977, 8.4], [-5.881, 1.97, 8.39], [-9.811, -1.979, 8.398], [-5.892, -0.018, 9.697], [-1.943, 0.013, 9.712], [-1.977, -3.956, 9.75], [-5.891, -3.952, 9.717], [-9.768, -3.936, 9.761], [-7.843, 0.04, 11.039], [-7.83, 3.89, 11.044], [-3.927, -0.006, 11.018], [-3.967, -3.907, 11.081], [-7.79, -4.035, 11.124], [-7.737, -1.957, 12.767], [-7.898, 1.964, 12.725], [-3.966, -5.931, 12.794], [-3.714, -1.925, 12.758], [-4.112, 1.848, 12.832], [-5.714, -1.384, 14.41], [-9.757, -1.936, 14.522], [-5.951, -6.832, 14.41], [-6.602, 1.819, 15.979], [-2.664, -3.536, 15.9], [-6.57, -4.682, 16.005], [-3.755, -7.148, 16.096], [-7.677, -1.722, 16.229], [-3.736, -0.415, 15.991], [-8.363, 0.588, 17.559], [-4.444, 1.887, 17.543], [-4.421, -4.658, 17.574], [-9.176, -3.637, 18.776], [-5.288, -2.235, 18.782], [-1.291, -1.02, 18.766], [-2.282, -4.495, 19.228], [-6.147, 0.679, 19.252], [-6.218, -5.82, 19.198], [-7.052, 3.114, 20.422], [-7.033, -3.484, 20.428], [-3.127, -2.117, 20.424], [-8.215, -1.397, 21.89], [-4.15, 0.087, 21.63], [-4.173, -6.308, 21.822]]}}, {"contact_face": "(10-10)", "contact_strains_percent": [6.2, 2.4], "area_angstrom2": 92.7, "formula": "As30Ga66P30Pd13Te28", "electron_barrier_eV": 1.03, "hole_barrier_eV": 0.78, "interface_energy_J_per_m2": 0.48, "k_mesh": [6, 2, 1], "largest_force_eV_per_angstrom": 0.097, "relaxation_settled": true, "thickest_mixed_layer_angstrom": 0.0, "contact_atoms": 41, "contact_atoms_over_3.6_angstrom_from_the_semiconductors": 28, "structure_from_the_learned_potential": {"lattice_angstrom": [[3.93, 3.931, 0.0], [-11.791, 11.792, 0.0], [0.16, -5.011, 42.095]], "species": ["Pd", "Pd", "Pd", "Pd", "Te", "Te", "Te", "Te", "Pd", "Te", "Te", "Ga", "Ga", "Ga", "Ga", "Ga", "Ga", "P", "P", "P", "P", "P", "P", "Ga", "Ga", "Ga", "Ga", "Ga", "Ga", "As", "As", "As", "As", "As", "As", "Ga", "Ga", "Ga", "Ga", "Ga", "Ga", "P", "P", "P", "P", "P", "P", "Ga", "Ga", "Ga", "Ga", "Ga", "Ga", "As", "As", "As", "As", "As", "As", "Ga", "Ga", "Ga", "Ga", "Ga", "Ga", "P", "P", "P", "P", "P", "P", "Ga", "Ga", "Ga", "Ga", "Ga", "Ga", "As", "As", "As", "As", "As", "As", "Ga", "Ga", "Ga", "Ga", "Ga", "Ga", "P", "P", "P", "P", "P", "P", "Ga", "Ga", "Ga", "Ga", "Ga", "Ga", "As", "As", "As", "As", "As", "As", "Ga", "Ga", "Ga", "Ga", "Ga", "Ga", "P", "P", "P", "P", "P", "P", "Ga", "Ga", "Ga", "Ga", "Ga", "Ga", "As", "As", "As", "As", "As", "As", "Ga", "Ga", "Ga", "Ga", "Ga", "Ga", "Te", "Te", "Te", "Te", "Te", "Te", "Pd", "Pd", "Pd", "Pd", "Te", "Te", "Te", "Te", "Te", "Te", "Te", "Te", "Pd", "Pd", "Pd", "Pd", "Te", "Te", "Te", "Te", "Te", "Te", "Te", "Te"], "cartesian_positions_angstrom": [[1.035, 2.65, -17.677], [-4.316, 8.315, -17.84], [-2.204, 5.609, -17.857], [-7.488, 11.487, -17.375], [-4.288, 4.472, -16.656], [-7.842, 13.72, -15.752], [-0.165, 5.68, -15.55], [-7.835, 9.56, -15.528], [-3.919, 6.723, -15.502], [-0.065, 1.665, -15.472], [-3.827, 9.42, -15.418], [-9.781, 13.697, -13.931], [-5.934, 13.748, -13.917], [-2.263, 5.993, -13.857], [-5.578, 5.946, -13.855], [-5.891, 9.792, -13.819], [1.873, 5.943, -13.82], [1.955, 3.902, -12.576], [-9.812, 11.766, -12.547], [-2.033, 3.991, -12.538], [-1.904, 7.915, -12.497], [-5.886, 11.79, -12.55], [-5.895, 7.858, -12.469], [-0.014, 3.925, -11.218], [-3.902, 7.908, -11.166], [-7.85, 11.766, -11.194], [-7.862, 15.718, -11.209], [-7.871, 7.851, -11.156], [-0.001, 7.85, -11.115], [-0.014, 1.96, -9.772], [-7.864, 13.749, -9.77], [-3.912, 5.919, -9.737], [0.004, 5.864, -9.734], [-3.933, 9.837, -9.708], [-7.862, 9.824, -9.734], [1.962, 1.964, -8.327], [-5.881, 5.908, -8.298], [1.97, 5.882, -8.303], [-5.906, 13.762, -8.311], [-1.961, 5.89, -8.292], [-5.904, 9.828, -8.288], [-5.9, 11.799, -6.956], [-9.83, 11.796, -6.966], [-1.959, 7.863, -6.958], [-5.896, 7.864, -6.947], [1.967, 3.92, -6.962], [-1.965, 3.92, -6.956], [-7.861, 7.862, -5.61], [-7.861, 11.792, -5.61], [-3.93, 3.931, -5.61], [-3.93, 7.862, -5.61], [0.0, 0.0, -5.61], [0.0, 3.931, -5.61], [-7.861, 9.827, -4.171], [-7.861, 13.758, -4.171], [-3.93, 5.896, -4.171], [-3.93, 9.827, -4.171], [0.0, 1.965, -4.171], [0.0, 5.896, -4.171], [-5.896, 13.758, -2.731], [-9.826, 13.758, -2.731], [-1.965, 9.827, -2.731], [-5.896, 9.827, -2.731], [1.965, 5.896, -2.731], [-1.965, 5.896, -2.731], [-5.896, 11.792, -1.39], [-9.826, 11.792, -1.39], [-1.965, 7.862, -1.39], [-5.896, 7.862, -1.39], [1.965, 3.931, -1.39], [-1.965, 3.931, -1.39], [-7.861, 7.862, -0.048], [-7.861, 11.792, -0.048], [-3.93, 3.931, -0.048], [-3.93, 7.862, -0.048], [0.0, 0.0, -0.048], [0.0, 3.931, -0.048], [-7.861, 9.827, 1.39], [-7.861, 13.758, 1.39], [-3.93, 5.896, 1.39], [-3.93, 9.827, 1.39], [0.0, 1.965, 1.39], [0.0, 5.896, 1.39], [-5.896, 13.758, 2.83], [-9.826, 13.758, 2.83], [-1.965, 9.827, 2.83], [-5.896, 9.827, 2.83], [1.965, 5.896, 2.83], [-1.965, 5.896, 2.83], [-5.896, 11.792, 4.172], [-9.826, 11.792, 4.172], [-1.965, 7.862, 4.172], [-5.896, 7.862, 4.172], [1.965, 3.931, 4.172], [-1.965, 3.931, 4.172], [-7.861, 7.862, 5.513], [-7.861, 11.792, 5.513], [-3.93, 3.931, 5.513], [-3.93, 7.862, 5.513], [0.0, 0.0, 5.513], [0.0, 3.931, 5.513], [-7.865, 9.83, 6.955], [-7.859, 13.754, 6.957], [-3.937, 5.898, 6.948], [-3.942, 9.831, 6.95], [0.006, 1.96, 6.952], [0.007, 5.893, 6.949], [1.974, 5.871, 8.382], [-1.966, 5.905, 8.368], [-9.823, 13.743, 8.392], [-5.896, 13.75, 8.398], [-5.905, 5.915, 8.377], [-5.903, 9.848, 8.391], [-1.963, 3.923, 9.696], [-9.825, 11.779, 9.751], [1.982, 3.905, 9.749], [-5.909, 7.883, 9.73], [-1.976, 7.877, 9.712], [-5.899, 11.799, 9.769], [-3.923, 3.938, 11.026], [-0.012, 3.908, 11.048], [-11.774, 11.753, 11.114], [-7.874, 11.787, 11.111], [-3.945, 7.896, 11.059], [-7.849, 7.89, 11.107], [-0.019, 5.895, 12.452], [-7.816, 13.715, 12.602], [-3.93, 5.905, 12.456], [-0.012, 1.949, 12.519], [-7.882, 9.845, 12.593], [-3.936, 9.851, 12.538], [1.914, 5.864, 13.899], [1.957, 2.019, 13.946], [-5.869, 13.663, 14.112], [-1.974, 5.964, 13.879], [-5.901, 9.905, 13.996], [-5.863, 5.874, 13.914], [-1.95, 3.963, 15.534], [-5.597, 7.857, 15.556], [-9.809, 11.806, 15.711], [1.7, 3.954, 15.654], [-5.737, 11.731, 15.949], [-2.031, 7.871, 15.676], [-0.187, 0.211, 17.326], [-3.874, 4.091, 17.361], [-9.885, 10.127, 17.945], [-7.261, 7.208, 17.524], [-1.628, 3.959, 18.835], [-4.951, 6.362, 18.655], [-7.562, 9.479, 19.04], [-10.27, 12.412, 19.234], [-1.208, 6.835, 19.497], [-4.199, 9.923, 19.715], [-7.001, 12.695, 19.939], [2.096, 4.028, 19.451], [-5.775, 5.408, 20.982], [-8.592, 8.244, 21.214], [-11.6, 11.169, 21.156], [-2.721, 2.455, 20.758], [-3.423, 4.733, 22.11], [-6.28, 7.732, 22.603], [-9.273, 10.565, 22.52], [-0.563, 1.717, 22.315], [-2.609, 8.273, 23.304], [-5.771, 11.004, 23.384], [-8.925, 14.022, 23.25], [-0.184, 5.175, 22.716]]}, "structure_relaxed_in_r2scan": {"lattice_angstrom": [[3.93, 3.931, 0.0], [-11.791, 11.792, 0.0], [0.112, -5.016, 42.035]], "species": ["Pd", "Pd", "Pd", "Pd", "Te", "Te", "Te", "Te", "Pd", "Te", "Te", "Ga", "Ga", "Ga", "Ga", "Ga", "Ga", "P", "P", "P", "P", "P", "P", "Ga", "Ga", "Ga", "Ga", "Ga", "Ga", "As", "As", "As", "As", "As", "As", "Ga", "Ga", "Ga", "Ga", "Ga", "Ga", "P", "P", "P", "P", "P", "P", "Ga", "Ga", "Ga", "Ga", "Ga", "Ga", "As", "As", "As", "As", "As", "As", "Ga", "Ga", "Ga", "Ga", "Ga", "Ga", "P", "P", "P", "P", "P", "P", "Ga", "Ga", "Ga", "Ga", "Ga", "Ga", "As", "As", "As", "As", "As", "As", "Ga", "Ga", "Ga", "Ga", "Ga", "Ga", "P", "P", "P", "P", "P", "P", "Ga", "Ga", "Ga", "Ga", "Ga", "Ga", "As", "As", "As", "As", "As", "As", "Ga", "Ga", "Ga", "Ga", "Ga", "Ga", "P", "P", "P", "P", "P", "P", "Ga", "Ga", "Ga", "Ga", "Ga", "Ga", "As", "As", "As", "As", "As", "As", "Ga", "Ga", "Ga", "Ga", "Ga", "Ga", "Te", "Te", "Te", "Te", "Te", "Te", "Pd", "Pd", "Pd", "Pd", "Te", "Te", "Te", "Te", "Te", "Te", "Te", "Te", "Pd", "Pd", "Pd", "Pd", "Te", "Te", "Te", "Te", "Te", "Te", "Te", "Te"], "cartesian_positions_angstrom": [[1.142, 2.638, -17.611], [-4.337, 8.455, -17.817], [-2.16, 5.535, -17.886], [-7.45, 11.492, -17.34], [-4.276, 4.445, -16.743], [-7.868, 13.698, -15.746], [-0.202, 5.684, -15.5], [-7.842, 9.543, -15.534], [-3.926, 6.714, -15.549], [-0.088, 1.686, -15.463], [-3.807, 9.395, -15.387], [-9.808, 13.697, -13.917], [-5.938, 13.761, -13.914], [-2.293, 6.002, -13.835], [-5.539, 5.947, -13.849], [-5.891, 9.796, -13.82], [1.844, 5.942, -13.804], [1.954, 3.9, -12.567], [-9.824, 11.768, -12.535], [-2.033, 3.988, -12.515], [-1.906, 7.921, -12.472], [-5.896, 11.794, -12.546], [-5.901, 7.863, -12.462], [-0.017, 3.92, -11.215], [-3.907, 7.912, -11.162], [-7.858, 11.765, -11.191], [-7.873, 15.716, -11.205], [-7.877, 7.853, -11.161], [0.0, 7.847, -11.101], [-0.014, 1.958, -9.76], [-7.866, 13.747, -9.762], [-3.914, 5.923, -9.723], [0.004, 5.86, -9.721], [-3.938, 9.843, -9.701], [-7.866, 9.822, -9.728], [1.96, 1.961, -8.318], [-5.884, 5.908, -8.292], [1.97, 5.881, -8.295], [-5.909, 13.761, -8.304], [-1.961, 5.893, -8.284], [-5.906, 9.828, -8.281], [-5.9, 11.799, -6.951], [-9.83, 11.795, -6.959], [-1.96, 7.866, -6.951], [-5.896, 7.865, -6.942], [1.967, 3.918, -6.954], [-1.965, 3.921, -6.952], [-7.861, 7.862, -5.61], [-7.861, 11.792, -5.61], [-3.93, 3.931, -5.61], [-3.93, 7.862, -5.61], [0.0, 0.0, -5.61], [0.0, 3.931, -5.61], [-7.861, 9.827, -4.171], [-7.861, 13.758, -4.171], [-3.93, 5.896, -4.171], [-3.93, 9.827, -4.171], [0.0, 1.965, -4.171], [0.0, 5.896, -4.171], [-5.896, 13.758, -2.731], [-9.826, 13.758, -2.731], [-1.965, 9.827, -2.731], [-5.896, 9.827, -2.731], [1.965, 5.896, -2.731], [-1.965, 5.896, -2.731], [-5.896, 11.792, -1.39], [-9.826, 11.792, -1.39], [-1.965, 7.862, -1.39], [-5.896, 7.862, -1.39], [1.965, 3.931, -1.39], [-1.965, 3.931, -1.39], [-7.861, 7.862, -0.048], [-7.861, 11.792, -0.048], [-3.93, 3.931, -0.048], [-3.93, 7.862, -0.048], [0.0, 0.0, -0.048], [0.0, 3.931, -0.048], [-7.861, 9.827, 1.39], [-7.861, 13.758, 1.39], [-3.93, 5.896, 1.39], [-3.93, 9.827, 1.39], [0.0, 1.965, 1.39], [0.0, 5.896, 1.39], [-5.896, 13.758, 2.83], [-9.826, 13.758, 2.83], [-1.965, 9.827, 2.83], [-5.896, 9.827, 2.83], [1.965, 5.896, 2.83], [-1.965, 5.896, 2.83], [-5.896, 11.792, 4.172], [-9.826, 11.792, 4.172], [-1.965, 7.862, 4.172], [-5.896, 7.862, 4.172], [1.965, 3.931, 4.172], [-1.965, 3.931, 4.172], [-7.861, 7.862, 5.513], [-7.861, 11.792, 5.513], [-3.93, 3.931, 5.513], [-3.93, 7.862, 5.513], [0.0, 0.0, 5.513], [0.0, 3.931, 5.513], [-7.866, 9.829, 6.955], [-7.859, 13.755, 6.956], [-3.935, 5.899, 6.95], [-3.937, 9.83, 6.952], [0.006, 1.962, 6.952], [0.003, 5.893, 6.952], [1.971, 5.872, 8.39], [-1.967, 5.904, 8.384], [-9.824, 13.747, 8.397], [-5.897, 13.751, 8.403], [-5.902, 5.908, 8.39], [-5.901, 9.843, 8.395], [-1.966, 3.921, 9.703], [-9.827, 11.785, 9.747], [1.98, 3.908, 9.753], [-5.909, 7.879, 9.73], [-1.974, 7.874, 9.73], [-5.895, 11.796, 9.763], [-3.92, 3.938, 11.049], [-0.015, 3.909, 11.052], [-11.773, 11.758, 11.118], [-7.873, 11.787, 11.098], [-3.951, 7.892, 11.068], [-7.848, 7.872, 11.109], [-0.021, 5.886, 12.463], [-7.819, 13.713, 12.59], [-3.936, 5.913, 12.476], [-0.009, 1.957, 12.524], [-7.878, 9.844, 12.566], [-3.942, 9.84, 12.549], [1.918, 5.851, 13.907], [1.964, 2.01, 13.954], [-5.861, 13.667, 14.083], [-1.973, 5.979, 13.908], [-5.92, 9.913, 14.002], [-5.872, 5.88, 13.942], [-1.961, 3.952, 15.52], [-5.63, 7.878, 15.557], [-9.799, 11.793, 15.69], [1.73, 3.94, 15.661], [-5.718, 11.754, 15.921], [-2.038, 7.882, 15.712], [-0.168, 0.235, 17.314], [-3.879, 4.101, 17.332], [-9.836, 10.1, 17.916], [-7.269, 7.205, 17.5], [-1.716, 3.945, 18.819], [-4.996, 6.365, 18.623], [-7.523, 9.532, 19.094], [-10.235, 12.388, 19.216], [-1.205, 6.781, 19.512], [-4.232, 9.9, 19.682], [-7.003, 12.64, 19.877], [2.144, 4.03, 19.463], [-5.786, 5.424, 20.944], [-8.594, 8.215, 21.194], [-11.564, 11.175, 21.122], [-2.735, 2.456, 20.76], [-3.4, 4.779, 22.028], [-6.29, 7.775, 22.58], [-9.271, 10.551, 22.483], [-0.561, 1.716, 22.295], [-2.652, 8.332, 23.242], [-5.786, 10.951, 23.336], [-8.837, 14.012, 23.197], [-0.23, 5.253, 22.757]]}}, {"contact_face": "(10-11)", "contact_strains_percent": [-3.5, -6.6], "area_angstrom2": 92.7, "formula": "As30Ga59P24Pd16Te36", "electron_barrier_eV": 1.35, "hole_barrier_eV": 0.45, "interface_energy_J_per_m2": 0.41, "rough_electron_barriers_at_the_semiconductors_upper_and_lower_faces_from_the_field_in_its_middle_eV": [0.97, 1.73], "k_mesh": [4, 2, 1], "largest_force_eV_per_angstrom": 0.086, "relaxation_settled": true, "thickest_mixed_layer_angstrom": 0.0, "contact_atoms": 52, "contact_atoms_over_3.6_angstrom_from_the_semiconductors": 39, "structure_from_the_learned_potential": {"lattice_angstrom": [[7.861, 0.0, 0.0], [0.0, 11.792, 0.0], [-0.741, 4.617, 41.717]], "species": ["Te", "Te", "Te", "Te", "Pd", "Pd", "Pd", "Pd", "Te", "Te", "Te", "Te", "Te", "Te", "Ga", "Ga", "Ga", "Ga", "Ga", "As", "As", "As", "As", "As", "As", "Ga", "Ga", "Ga", "Ga", "Ga", "Ga", "P", "P", "P", "P", "P", "P", "Ga", "Ga", "Ga", "Ga", "Ga", "Ga", "As", "As", "As", "As", "As", "As", "Ga", "Ga", "Ga", "Ga", "Ga", "Ga", "P", "P", "P", "P", "P", "P", "Ga", "Ga", "Ga", "Ga", "Ga", "Ga", "As", "As", "As", "As", "As", "As", "Ga", "Ga", "Ga", "Ga", "Ga", "Ga", "P", "P", "P", "P", "P", "P", "Ga", "Ga", "Ga", "Ga", "Ga", "Ga", "As", "As", "As", "As", "As", "As", "Ga", "Ga", "Ga", "Ga", "Ga", "Ga", "P", "P", "P", "P", "P", "P", "Ga", "Ga", "Ga", "Ga", "Ga", "Ga", "As", "As", "As", "As", "As", "As", "Ga", "Ga", "Ga", "Ga", "Ga", "Ga", "Te", "Te", "Te", "Te", "Te", "Te", "Pd", "Pd", "Pd", "Pd", "Te", "Te", "Te", "Te", "Te", "Te", "Te", "Te", "Pd", "Pd", "Pd", "Pd", "Te", "Te", "Te", "Te", "Te", "Te", "Te", "Te", "Pd", "Pd", "Pd", "Pd", "Te", "Te", "Te", "Te"], "cartesian_positions_angstrom": [[1.892, 11.498, -16.288], [5.801, 11.501, -16.29], [0.009, 5.455, -15.97], [3.937, 5.52, -15.906], [0.018, 7.908, -14.628], [1.96, 1.741, -14.523], [5.812, 1.743, -14.522], [3.948, 8.171, -14.444], [1.98, 3.929, -12.932], [5.865, 3.93, -12.931], [1.91, 7.446, -12.834], [5.984, 7.448, -12.838], [1.991, 11.552, -12.718], [5.88, 11.554, -12.718], [-0.004, 3.935, -11.204], [3.925, 3.967, -11.096], [0.006, 0.026, -11.072], [0.012, 7.969, -10.992], [3.936, 11.676, -10.947], [3.928, 6.108, -9.939], [3.932, 9.533, -9.842], [3.932, 1.963, -9.71], [0.001, 5.884, -9.717], [0.001, 2.015, -9.705], [0.003, 9.9, -9.591], [5.791, 5.893, -8.37], [2.071, 5.89, -8.367], [5.771, 9.815, -8.298], [2.094, 9.814, -8.296], [5.884, 1.98, -8.26], [1.98, 1.98, -8.26], [5.891, -0.004, -6.943], [5.889, 3.954, -6.951], [5.89, 7.841, -6.953], [1.97, 11.788, -6.943], [1.971, 3.953, -6.949], [1.97, 7.839, -6.953], [0.0, 0.0, -5.61], [0.0, 3.931, -5.61], [0.0, 7.862, -5.61], [3.93, 11.792, -5.61], [3.93, 3.931, -5.61], [3.93, 7.862, -5.61], [0.0, 1.965, -4.171], [0.0, 5.896, -4.171], [0.0, 9.827, -4.171], [3.93, 1.965, -4.171], [3.93, 5.896, -4.171], [3.93, 9.827, -4.171], [5.896, 1.965, -2.731], [5.896, 5.896, -2.731], [5.896, 9.827, -2.731], [1.965, 1.965, -2.731], [1.965, 5.896, -2.731], [1.965, 9.827, -2.731], [5.896, 0.0, -1.39], [5.896, 3.931, -1.39], [5.896, 7.862, -1.39], [1.965, 11.792, -1.39], [1.965, 3.931, -1.39], [1.965, 7.862, -1.39], [0.0, 0.0, -0.048], [0.0, 3.931, -0.048], [0.0, 7.862, -0.048], [3.93, 11.792, -0.048], [3.93, 3.931, -0.048], [3.93, 7.862, -0.048], [0.0, 1.965, 1.39], [0.0, 5.896, 1.39], [0.0, 9.827, 1.39], [3.93, 1.965, 1.39], [3.93, 5.896, 1.39], [3.93, 9.827, 1.39], [5.896, 1.965, 2.83], [5.896, 5.896, 2.83], [5.896, 9.827, 2.83], [1.965, 1.965, 2.83], [1.965, 5.896, 2.83], [1.965, 9.827, 2.83], [5.896, 0.0, 4.172], [5.896, 3.931, 4.172], [5.896, 7.862, 4.172], [1.965, 11.792, 4.172], [1.965, 3.931, 4.172], [1.965, 7.862, 4.172], [0.0, 0.0, 5.513], [0.0, 3.931, 5.513], [0.0, 7.862, 5.513], [3.93, 11.792, 5.513], [3.93, 3.931, 5.513], [3.93, 7.862, 5.513], [0.007, 1.96, 6.953], [-0.004, 5.899, 6.954], [-0.007, 9.828, 6.952], [3.937, 1.96, 6.953], [3.926, 5.899, 6.953], [3.924, 9.828, 6.952], [5.891, 5.902, 8.386], [1.961, 5.902, 8.386], [5.904, 1.957, 8.385], [1.974, 1.957, 8.385], [5.888, 9.83, 8.384], [1.958, 9.831, 8.383], [5.907, 3.926, 9.72], [1.976, 3.925, 9.719], [1.967, 7.877, 9.738], [5.898, 7.876, 9.74], [5.877, 11.782, 9.753], [1.947, 11.782, 9.752], [0.014, 3.927, 11.053], [3.944, 3.927, 11.052], [0.004, 7.874, 11.079], [3.933, 7.874, 11.078], [3.909, -0.0, 11.098], [7.84, -0.0, 11.098], [4.048, 5.896, 12.483], [0.116, 5.896, 12.484], [3.806, 1.972, 12.521], [7.737, 1.972, 12.522], [3.939, 9.826, 12.585], [7.87, 9.826, 12.586], [2.107, 5.843, 13.914], [6.036, 5.842, 13.915], [5.748, 2.079, 13.948], [1.819, 2.079, 13.948], [1.98, 9.769, 14.037], [5.909, 9.77, 14.037], [6.565, 7.761, 15.673], [2.636, 7.761, 15.673], [5.567, 0.057, 15.692], [1.639, 0.057, 15.692], [1.699, 3.998, 15.651], [5.625, 3.996, 15.652], [7.486, 0.316, 17.462], [3.556, 0.316, 17.464], [4.727, 7.023, 17.428], [0.797, 7.025, 17.427], [5.01, 9.25, 19.056], [1.076, 9.251, 19.057], [7.208, 3.345, 18.842], [3.278, 3.34, 18.848], [6.777, 6.233, 19.068], [2.846, 6.231, 19.069], [1.557, 0.363, 19.245], [5.492, 0.362, 19.246], [3.057, 8.726, 20.785], [6.988, 8.735, 20.794], [5.235, 2.824, 20.615], [1.3, 2.824, 20.616], [1.13, 5.328, 21.977], [5.062, 5.329, 21.978], [3.206, 11.188, 22.266], [7.134, 11.18, 22.3], [1.108, 8.22, 22.522], [5.032, 8.221, 22.521], [3.264, 2.34, 22.372], [7.192, 2.352, 22.398], [5.148, 10.668, 24.045], [1.246, 10.669, 24.043], [7.036, 4.854, 23.723], [3.104, 4.847, 23.709], [3.152, 7.225, 25.493], [7.082, 7.134, 25.526], [5.128, 1.323, 25.473], [1.287, 1.324, 25.474]]}, "structure_relaxed_in_r2scan": {"lattice_angstrom": [[7.861, 0.0, 0.0], [0.0, 11.792, 0.0], [-0.749, 4.566, 41.7]], "species": ["Te", "Te", "Te", "Te", "Pd", "Pd", "Pd", "Pd", "Te", "Te", "Te", "Te", "Te", "Te", "Ga", "Ga", "Ga", "Ga", "Ga", "As", "As", "As", "As", "As", "As", "Ga", "Ga", "Ga", "Ga", "Ga", "Ga", "P", "P", "P", "P", "P", "P", "Ga", "Ga", "Ga", "Ga", "Ga", "Ga", "As", "As", "As", "As", "As", "As", "Ga", "Ga", "Ga", "Ga", "Ga", "Ga", "P", "P", "P", "P", "P", "P", "Ga", "Ga", "Ga", "Ga", "Ga", "Ga", "As", "As", "As", "As", "As", "As", "Ga", "Ga", "Ga", "Ga", "Ga", "Ga", "P", "P", "P", "P", "P", "P", "Ga", "Ga", "Ga", "Ga", "Ga", "Ga", "As", "As", "As", "As", "As", "As", "Ga", "Ga", "Ga", "Ga", "Ga", "Ga", "P", "P", "P", "P", "P", "P", "Ga", "Ga", "Ga", "Ga", "Ga", "Ga", "As", "As", "As", "As", "As", "As", "Ga", "Ga", "Ga", "Ga", "Ga", "Ga", "Te", "Te", "Te", "Te", "Te", "Te", "Pd", "Pd", "Pd", "Pd", "Te", "Te", "Te", "Te", "Te", "Te", "Te", "Te", "Pd", "Pd", "Pd", "Pd", "Te", "Te", "Te", "Te", "Te", "Te", "Te", "Te", "Pd", "Pd", "Pd", "Pd", "Te", "Te", "Te", "Te"], "cartesian_positions_angstrom": [[1.886, 11.541, -16.348], [5.826, 11.544, -16.348], [0.005, 5.474, -15.933], [3.932, 5.512, -15.873], [0.014, 7.939, -14.585], [1.967, 1.769, -14.557], [5.831, 1.772, -14.56], [3.944, 8.26, -14.42], [1.977, 3.907, -12.896], [5.869, 3.911, -12.896], [1.934, 7.458, -12.821], [5.955, 7.454, -12.826], [1.992, 11.575, -12.738], [5.876, 11.58, -12.739], [-0.006, 3.916, -11.166], [3.922, 3.952, -11.082], [0.003, 0.028, -11.08], [0.011, 7.958, -11.012], [3.933, 11.673, -10.97], [3.927, 6.085, -9.915], [3.933, 9.531, -9.853], [3.932, 1.947, -9.705], [-0.0, 5.882, -9.712], [0.0, 1.996, -9.684], [0.002, 9.892, -9.607], [5.792, 5.893, -8.354], [2.066, 5.891, -8.352], [5.772, 9.808, -8.301], [2.092, 9.808, -8.301], [5.882, 1.971, -8.252], [1.981, 1.971, -8.253], [5.89, -0.013, -6.944], [5.891, 3.948, -6.949], [5.893, 7.843, -6.951], [1.971, 11.78, -6.945], [1.97, 3.947, -6.948], [1.968, 7.843, -6.951], [0.0, 0.0, -5.61], [0.0, 3.931, -5.61], [0.0, 7.862, -5.61], [3.93, 11.792, -5.61], [3.93, 3.931, -5.61], [3.93, 7.862, -5.61], [0.0, 1.965, -4.171], [0.0, 5.896, -4.171], [0.0, 9.827, -4.171], [3.93, 1.965, -4.171], [3.93, 5.896, -4.171], [3.93, 9.827, -4.171], [5.896, 1.965, -2.731], [5.896, 5.896, -2.731], [5.896, 9.827, -2.731], [1.965, 1.965, -2.731], [1.965, 5.896, -2.731], [1.965, 9.827, -2.731], [5.896, 0.0, -1.39], [5.896, 3.931, -1.39], [5.896, 7.862, -1.39], [1.965, 11.792, -1.39], [1.965, 3.931, -1.39], [1.965, 7.862, -1.39], [0.0, 0.0, -0.048], [0.0, 3.931, -0.048], [0.0, 7.862, -0.048], [3.93, 11.792, -0.048], [3.93, 3.931, -0.048], [3.93, 7.862, -0.048], [0.0, 1.965, 1.39], [0.0, 5.896, 1.39], [0.0, 9.827, 1.39], [3.93, 1.965, 1.39], [3.93, 5.896, 1.39], [3.93, 9.827, 1.39], [5.896, 1.965, 2.83], [5.896, 5.896, 2.83], [5.896, 9.827, 2.83], [1.965, 1.965, 2.83], [1.965, 5.896, 2.83], [1.965, 9.827, 2.83], [5.896, 0.0, 4.172], [5.896, 3.931, 4.172], [5.896, 7.862, 4.172], [1.965, 11.792, 4.172], [1.965, 3.931, 4.172], [1.965, 7.862, 4.172], [0.0, 0.0, 5.513], [0.0, 3.931, 5.513], [0.0, 7.862, 5.513], [3.93, 11.792, 5.513], [3.93, 3.931, 5.513], [3.93, 7.862, 5.513], [0.008, 1.963, 6.96], [-0.004, 5.899, 6.96], [-0.006, 9.83, 6.956], [3.939, 1.963, 6.959], [3.926, 5.899, 6.96], [3.924, 9.83, 6.956], [5.89, 5.904, 8.396], [1.96, 5.904, 8.396], [5.906, 1.964, 8.395], [1.976, 1.963, 8.395], [5.888, 9.834, 8.39], [1.957, 9.835, 8.389], [5.909, 3.932, 9.734], [1.979, 3.932, 9.734], [1.963, 7.88, 9.742], [5.894, 7.88, 9.743], [5.879, 11.79, 9.755], [1.949, 11.79, 9.755], [0.017, 3.937, 11.071], [3.947, 3.938, 11.071], [-0.003, 7.87, 11.081], [3.927, 7.87, 11.08], [3.912, 0.011, 11.099], [7.842, 0.012, 11.099], [4.06, 5.909, 12.503], [0.131, 5.908, 12.503], [3.814, 1.979, 12.536], [7.744, 1.979, 12.537], [3.925, 9.834, 12.565], [7.857, 9.835, 12.564], [2.125, 5.86, 13.949], [6.055, 5.86, 13.946], [5.754, 2.121, 13.972], [1.825, 2.12, 13.972], [1.961, 9.738, 14.019], [5.892, 9.742, 14.016], [6.573, 7.797, 15.682], [2.641, 7.795, 15.69], [5.556, 0.049, 15.648], [1.63, 0.049, 15.65], [1.668, 4.022, 15.679], [5.6, 4.025, 15.678], [7.478, 0.285, 17.396], [3.549, 0.289, 17.405], [4.796, 6.99, 17.479], [0.852, 6.993, 17.475], [4.997, 9.251, 19.051], [1.063, 9.254, 19.05], [7.203, 3.375, 18.885], [3.275, 3.358, 18.879], [6.852, 6.209, 19.12], [2.916, 6.196, 19.096], [1.548, 0.361, 19.184], [5.492, 0.362, 19.187], [3.046, 8.735, 20.782], [6.978, 8.753, 20.794], [5.236, 2.781, 20.621], [1.299, 2.78, 20.62], [1.14, 5.316, 21.912], [5.047, 5.312, 21.913], [3.196, 11.185, 22.324], [7.124, 11.172, 22.37], [1.105, 8.194, 22.503], [5.029, 8.195, 22.5], [3.261, 2.282, 22.361], [7.19, 2.32, 22.395], [5.141, 10.65, 24.077], [1.237, 10.653, 24.075], [7.031, 4.824, 23.633], [3.098, 4.79, 23.642], [3.146, 7.248, 25.517], [7.081, 7.14, 25.538], [5.127, 1.344, 25.503], [1.26, 1.347, 25.508]]}}, {"contact_face": "(01-11)", "contact_strains_percent": [1.8, -1.5], "area_angstrom2": 77.2, "formula": "As25Ga55P25Pd11Te29", "electron_barrier_eV": 1.06, "hole_barrier_eV": 0.75, "interface_energy_J_per_m2": 0.57, "k_mesh": [4, 4, 1], "largest_force_eV_per_angstrom": 0.11, "relaxation_settled": true, "thickest_mixed_layer_angstrom": 0.0, "contact_atoms": 40, "contact_atoms_over_3.6_angstrom_from_the_semiconductors": 30, "structure_from_the_learned_potential": {"lattice_angstrom": [[-7.861, 3.931, 0.0], [-3.93, -7.861, 0.0], [3.881, 1.58, 44.251]], "species": ["Te", "Pd", "Te", "Pd", "Te", "Pd", "Te", "Pd", "Te", "Te", "Te", "Te", "Ga", "Ga", "Ga", "Ga", "Ga", "P", "P", "P", "P", "P", "Ga", "Ga", "Ga", "Ga", "Ga", "As", "As", "As", "As", "As", "Ga", "Ga", "Ga", "Ga", "Ga", "P", "P", "P", "P", "P", "Ga", "Ga", "Ga", "Ga", "Ga", "As", "As", "As", "As", "As", "Ga", "Ga", "Ga", "Ga", "Ga", "P", "P", "P", "P", "P", "Ga", "Ga", "Ga", "Ga", "Ga", "As", "As", "As", "As", "As", "Ga", "Ga", "Ga", "Ga", "Ga", "P", "P", "P", "P", "P", "Ga", "Ga", "Ga", "Ga", "Ga", "As", "As", "As", "As", "As", "Ga", "Ga", "Ga", "Ga", "Ga", "P", "P", "P", "P", "P", "Ga", "Ga", "Ga", "Ga", "Ga", "As", "As", "As", "As", "As", "Ga", "Ga", "Ga", "Ga", "Ga", "Te", "Te", "Te", "Te", "Te", "Te", "Pd", "Pd", "Pd", "Te", "Te", "Te", "Te", "Te", "Pd", "Te", "Te", "Te", "Pd", "Pd", "Pd", "Te", "Te", "Te", "Te", "Te", "Te", "Te"], "cartesian_positions_angstrom": [[-6.46, -2.159, -20.122], [-6.2, 2.977, -20.956], [-7.657, 2.008, -18.978], [-7.49, -4.665, -19.902], [-9.703, -3.524, -18.693], [-7.943, 0.171, -17.156], [-3.92, 1.556, -15.616], [-7.742, -4.122, -17.114], [-3.92, -1.912, -15.568], [-7.864, 2.209, -15.475], [-3.966, -5.57, -15.626], [-7.842, -1.988, -15.595], [-5.86, 1.916, -13.855], [-5.876, -5.917, -13.903], [-1.986, -1.976, -13.805], [-9.894, -1.938, -13.916], [-5.865, -1.966, -13.84], [-1.942, 0.01, -12.506], [-5.9, -0.016, -12.492], [-9.807, -3.927, -12.578], [-9.818, -0.02, -12.508], [-5.926, -3.951, -12.542], [0.029, -0.01, -11.185], [-3.917, 0.008, -11.162], [-7.862, -0.005, -11.15], [-3.945, -3.945, -11.188], [-7.871, -3.914, -11.183], [-7.853, 1.968, -9.736], [-3.936, 1.978, -9.743], [-3.931, -1.973, -9.75], [-3.925, -5.906, -9.749], [-7.865, -1.969, -9.728], [-5.892, 1.962, -8.296], [-1.965, -1.967, -8.307], [-9.83, -1.963, -8.297], [-5.894, -5.898, -8.31], [-5.892, -1.97, -8.301], [-9.828, -3.931, -6.955], [-1.965, -3.929, -6.954], [-5.894, -3.936, -6.957], [-5.894, -0.004, -6.956], [-1.969, -0.003, -6.96], [-7.861, -3.931, -5.61], [-7.861, 0.0, -5.61], [-3.93, -3.931, -5.61], [-3.93, 0.0, -5.61], [0.0, 0.0, -5.61], [-7.861, -1.965, -4.171], [-7.861, 1.965, -4.171], [-3.93, -1.965, -4.171], [-3.93, 1.965, -4.171], [-3.93, -5.896, -4.171], [-9.826, -1.965, -2.731], [-1.965, -1.965, -2.731], [-5.896, -1.965, -2.731], [-5.896, 1.965, -2.731], [-5.896, -5.896, -2.731], [-9.826, -3.931, -1.39], [-1.965, -3.931, -1.39], [-5.896, -3.931, -1.39], [-5.896, 0.0, -1.39], [-1.965, 0.0, -1.39], [-7.861, -3.931, -0.048], [-7.861, 0.0, -0.048], [-3.93, -3.931, -0.048], [-3.93, 0.0, -0.048], [0.0, 0.0, -0.048], [-7.861, -1.965, 1.39], [-7.861, 1.965, 1.39], [-3.93, -1.965, 1.39], [-3.93, 1.965, 1.39], [-3.93, -5.896, 1.39], [-9.826, -1.965, 2.83], [-1.965, -1.965, 2.83], [-5.896, -1.965, 2.83], [-5.896, 1.965, 2.83], [-5.896, -5.896, 2.83], [-9.826, -3.931, 4.172], [-1.965, -3.931, 4.172], [-5.896, -3.931, 4.172], [-5.896, 0.0, 4.172], [-1.965, 0.0, 4.172], [-7.861, -3.931, 5.513], [-7.861, 0.0, 5.513], [-3.93, -3.931, 5.513], [-3.93, 0.0, 5.513], [0.0, 0.0, 5.513], [-7.854, -1.964, 6.946], [-7.872, 1.964, 6.955], [-3.928, -1.964, 6.956], [-3.942, 1.962, 6.948], [-3.931, -5.896, 6.946], [-5.902, -5.901, 8.371], [-5.907, 1.958, 8.386], [-1.97, -1.963, 8.406], [-9.818, -1.96, 8.372], [-5.892, -1.959, 8.39], [-1.966, 0.018, 9.745], [-9.83, -3.924, 9.709], [-5.9, -0.0, 9.755], [-5.895, -3.942, 9.713], [-9.827, -0.013, 9.742], [0.016, 0.042, 11.07], [-3.933, 0.01, 11.102], [-7.862, -3.933, 11.034], [-7.869, 0.001, 11.109], [-3.942, -3.977, 11.07], [-3.912, -2.01, 12.486], [-7.867, -2.012, 12.51], [-7.862, 2.021, 12.511], [-3.925, -5.903, 12.584], [-3.949, 2.007, 12.532], [-1.964, -1.968, 13.949], [-5.879, -2.062, 13.896], [-9.783, -1.976, 14.016], [-5.913, 2.071, 13.976], [-5.936, -5.9, 13.997], [-5.898, -0.021, 15.604], [-1.326, -3.898, 15.624], [-10.207, -3.878, 15.744], [-5.634, -3.95, 15.657], [-2.607, -0.061, 15.678], [-7.286, 2.022, 18.993], [-9.746, -3.515, 18.723], [-1.918, -0.828, 18.735], [-5.863, -2.049, 19.104], [-8.383, -1.122, 19.059], [-4.39, -6.472, 18.829], [-4.402, 0.172, 19.296], [-7.144, -4.346, 18.665], [-3.43, -3.031, 18.595], [-7.136, 1.902, 21.692], [-6.256, -1.267, 21.718], [-10.025, -3.387, 21.378], [-1.652, -1.078, 21.47], [-8.769, -0.651, 21.657], [-4.548, -6.177, 21.461], [-4.588, 0.718, 21.954], [-3.349, -3.652, 21.428], [-6.978, -5.068, 21.451], [-9.102, -0.312, 24.335], [-7.563, 2.236, 24.334], [-10.223, -2.908, 25.239], [-4.757, -5.515, 24.152], [-5.062, 0.872, 24.72]]}, "structure_relaxed_in_r2scan": {"lattice_angstrom": [[-7.861, 3.931, 0.0], [-3.93, -7.861, 0.0], [4.222, 1.616, 44.096]], "species": ["Te", "Pd", "Te", "Pd", "Te", "Pd", "Te", "Pd", "Te", "Te", "Te", "Te", "Ga", "Ga", "Ga", "Ga", "Ga", "P", "P", "P", "P", "P", "Ga", "Ga", "Ga", "Ga", "Ga", "As", "As", "As", "As", "As", "Ga", "Ga", "Ga", "Ga", "Ga", "P", "P", "P", "P", "P", "Ga", "Ga", "Ga", "Ga", "Ga", "As", "As", "As", "As", "As", "Ga", "Ga", "Ga", "Ga", "Ga", "P", "P", "P", "P", "P", "Ga", "Ga", "Ga", "Ga", "Ga", "As", "As", "As", "As", "As", "Ga", "Ga", "Ga", "Ga", "Ga", "P", "P", "P", "P", "P", "Ga", "Ga", "Ga", "Ga", "Ga", "As", "As", "As", "As", "As", "Ga", "Ga", "Ga", "Ga", "Ga", "P", "P", "P", "P", "P", "Ga", "Ga", "Ga", "Ga", "Ga", "As", "As", "As", "As", "As", "Ga", "Ga", "Ga", "Ga", "Ga", "Te", "Te", "Te", "Te", "Te", "Te", "Pd", "Pd", "Pd", "Te", "Te", "Te", "Te", "Te", "Pd", "Te", "Te", "Te", "Pd", "Pd", "Pd", "Te", "Te", "Te", "Te", "Te", "Te", "Te"], "cartesian_positions_angstrom": [[-6.188, -2.928, -19.18], [-5.758, 2.681, -21.143], [-7.565, 1.654, -19.167], [-7.424, -5.235, -19.479], [-9.634, -3.858, -18.726], [-7.987, 0.062, -17.151], [-3.918, 1.618, -15.572], [-7.508, -4.055, -17.006], [-3.926, -1.931, -15.543], [-7.866, 2.16, -15.543], [-3.958, -5.6, -15.595], [-7.866, -1.974, -15.495], [-5.892, 1.93, -13.863], [-5.876, -5.905, -13.877], [-1.961, -1.971, -13.832], [-9.915, -1.952, -13.862], [-5.857, -1.95, -13.812], [-1.947, 0.003, -12.505], [-5.9, 0.003, -12.481], [-9.829, -3.938, -12.545], [-9.824, -0.004, -12.502], [-5.924, -3.94, -12.521], [0.011, -0.012, -11.171], [-3.916, 0.014, -11.164], [-7.87, -0.0, -11.149], [-3.944, -3.932, -11.18], [-7.877, -3.916, -11.177], [-7.859, 1.966, -9.72], [-3.934, 1.979, -9.732], [-3.934, -1.964, -9.738], [-3.929, -5.898, -9.739], [-7.868, -1.967, -9.722], [-5.894, 1.966, -8.288], [-1.97, -1.964, -8.295], [-9.833, -1.962, -8.29], [-5.894, -5.893, -8.299], [-5.895, -1.965, -8.295], [-9.827, -3.929, -6.949], [-1.967, -3.928, -6.95], [-5.894, -3.93, -6.953], [-5.895, -0.001, -6.95], [-1.968, 0.002, -6.954], [-7.861, -3.931, -5.61], [-7.861, 0.0, -5.61], [-3.93, -3.931, -5.61], [-3.93, 0.0, -5.61], [0.0, 0.0, -5.61], [-7.861, -1.965, -4.171], [-7.861, 1.965, -4.171], [-3.93, -1.965, -4.171], [-3.93, 1.965, -4.171], [-3.93, -5.896, -4.171], [-9.826, -1.965, -2.731], [-1.965, -1.965, -2.731], [-5.896, -1.965, -2.731], [-5.896, 1.965, -2.731], [-5.896, -5.896, -2.731], [-9.826, -3.931, -1.39], [-1.965, -3.931, -1.39], [-5.896, -3.931, -1.39], [-5.896, 0.0, -1.39], [-1.965, 0.0, -1.39], [-7.861, -3.931, -0.048], [-7.861, 0.0, -0.048], [-3.93, -3.931, -0.048], [-3.93, 0.0, -0.048], [0.0, 0.0, -0.048], [-7.861, -1.965, 1.39], [-7.861, 1.965, 1.39], [-3.93, -1.965, 1.39], [-3.93, 1.965, 1.39], [-3.93, -5.896, 1.39], [-9.826, -1.965, 2.83], [-1.965, -1.965, 2.83], [-5.896, -1.965, 2.83], [-5.896, 1.965, 2.83], [-5.896, -5.896, 2.83], [-9.826, -3.931, 4.172], [-1.965, -3.931, 4.172], [-5.896, -3.931, 4.172], [-5.896, 0.0, 4.172], [-1.965, 0.0, 4.172], [-7.861, -3.931, 5.513], [-7.861, 0.0, 5.513], [-3.93, -3.931, 5.513], [-3.93, 0.0, 5.513], [0.0, 0.0, 5.513], [-7.855, -1.961, 6.949], [-7.873, 1.963, 6.954], [-3.932, -1.963, 6.957], [-3.938, 1.965, 6.944], [-3.925, -5.895, 6.945], [-5.898, -5.897, 8.366], [-5.905, 1.958, 8.381], [-1.974, -1.964, 8.406], [-9.819, -1.961, 8.381], [-5.897, -1.958, 8.399], [-1.97, 0.022, 9.727], [-9.826, -3.934, 9.704], [-5.899, 0.01, 9.75], [-5.896, -3.944, 9.712], [-9.834, -0.01, 9.745], [0.01, 0.043, 11.044], [-3.925, 0.018, 11.09], [-7.864, -3.973, 11.035], [-7.87, 0.005, 11.096], [-3.953, -3.96, 11.078], [-3.919, -1.978, 12.488], [-7.856, -2.023, 12.466], [-7.878, 2.028, 12.485], [-3.946, -5.907, 12.558], [-3.927, 1.979, 12.559], [-1.968, -1.889, 13.951], [-5.895, -2.084, 13.893], [-9.785, -2.029, 13.94], [-5.935, 2.083, 13.948], [-5.911, -5.922, 14.058], [-6.226, -0.026, 15.546], [-1.391, -3.915, 15.561], [-10.006, -3.883, 15.708], [-5.465, -3.93, 15.643], [-2.608, -0.055, 15.711], [-7.34, 2.148, 18.93], [-9.861, -3.402, 18.912], [-2.026, -0.702, 18.834], [-5.95, -2.02, 18.981], [-8.486, -1.068, 19.052], [-4.478, -6.304, 18.982], [-4.588, 0.298, 19.119], [-7.341, -4.322, 18.74], [-3.441, -3.002, 18.743], [-7.273, 1.864, 21.577], [-6.119, -1.486, 21.634], [-10.074, -3.457, 21.739], [-1.838, -0.78, 21.564], [-8.629, -0.88, 21.71], [-4.642, -6.097, 21.653], [-4.524, 0.543, 21.791], [-3.12, -3.628, 21.644], [-7.215, -5.009, 21.54], [-8.747, -0.92, 24.382], [-7.17, 1.575, 24.158], [-10.017, -3.548, 24.764], [-4.596, -5.938, 24.395], [-4.368, 0.41, 24.589]]}}], "notes_on_the_results": {"notes": ["at hole barriers under 0.13 eV the Fermi level is inside r²SCAN's own valence band, whose holes may hold the barrier up", "the search could add or remove atoms at the chemical potentials given, as if from a reservoir, and the interface energy includes what that gained; had the two crystals been their only source, with pure elements left over or the alloy's proportions shifted, the same cells would give 0.77 J/m², or less if those elements reacted in turn", "along (001) this ordered alloy is a stack of pure planes, and the search tried only three of each face's four endings, so which parent compound's layer meets the contact, and a surplus of up to a plane, may come from that limit or from only a slight preference"]}, "run_times": ["structure search with the learned potential PET-MAD, 6 runs (125 to 167 atoms): 526 to 837 s each on 16 vCPUs (AMD EPYC, Intel Xeon).", "r²SCAN relaxation in our DFT code, 4 runs (125 to 167 atoms): 320 to 2,798 s each on 16 vCPUs (AMD EPYC, Intel Xeon).", "r²SCAN single point in our DFT code (125 atoms): 1,294 s on 16 vCPUs (Intel Xeon).", "r²SCAN single point in our DFT code, 3 runs (145 to 167 atoms): 185 to 346 s each on 60 vCPUs (AMD EPYC)."]}